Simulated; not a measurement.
{"formula": "RuTe2", "space_group": "Pnnm", "property": "quasiparticle band gap", "method": {"name": "G₀W₀ from r²SCAN with the DFT code's correction for the incomplete basis, without phonons or spin–orbit coupling, but for the values that name the coupling", "program": "The DFT code, with the basis correction from", "known_error": "In our tests on 13 compounds of Ru, Pd, Os, Ir or Pt, G₀W₀ from r²SCAN with the basis correction and the self-energy's diagonal alone missed 8 measured band gaps by 0.1 eV on average (by 13% in the median) and by 0.3 at worst, and was too wide in 5 and too narrow in 3. It lay from 0.12 eV below to 0.54 eV above the 5 measured optical gaps, which excitons can lower, and differed from them by 10% in the median. Spin–orbit coupling was included in those tests."}, "notes": ["For the gap with spin–orbit coupling, each band edge is moved as the coupling moves it in r²SCAN.", "Coordinates of k are in the reciprocal axes of the conventional cell."], "values": {"band_gap_eV": 0.82, "gap_type": "indirect", "valence_top_at": "near k = (0.36, 0, 0)", "conduction_bottom_at": "zone-boundary point k = (0, 0.5, 0.5)", "least_direct_gap_eV": 1.43, "least_direct_gap_at": "near k = (0, 0.3, 0)", "numerical_error_eV": 0.26, "quasiparticle_weight_at_valence_top": 0.78, "quasiparticle_weight_at_conduction_bottom": 0.74, "gap_between_the_same_states_in_r²SCAN_eV": 0.52, "gap_between_the_same_states_with_bare_exchange_eV": 5.8, "band_gap_with_spin_orbit_eV": 0.75, "least_direct_gap_with_spin_orbit_eV": 1.48}, "measured": ["Measured on RuTe2 (phase not stated): band gap 0.25 eV (thermal gap).", "Measured on RuTe2 (phase not stated): band gap 0.25 eV."], "structure": {"cell": {"a": 5.334, "b": 6.441, "c": 4.039}, "sites": [["Ru", "2a", 0, 0, 0], ["Te", "4g", 0.2196, 0.3671, 0]], "relaxed_in": "r²SCAN", "starting_structure": "a measured one from the Crystallography Open Database"}, "ground_state": {"method": "r²SCAN", "program": "dft", "energy_above_hull_meV_per_atom": 0, "band_gap_eV": 0.52, "band_gap_with_spin_orbit_eV": 0.46, "magnetic_order": "none"}, "notes_on_the_results": {"notes": ["On 128 k-points, with the screening and the empty bands cut off at 100 eV, G₀W₀'s gap is an unconverged 1.15 eV between the final edge states. Extrapolating the mesh, from 54 and 128 points, changes that by 0.00 eV. The DFT code's own correction for the incomplete basis, taken from two further runs on that finer mesh, one without it and one with it and with the program's own choice of bands and screening cutoff, changes it by −0.33 eV. An edge lies between the mesh's points, where the correction is interpolated. The numerical error is about ±0.26 eV, mostly from the basis. The basis's share of that error isn't measured for this crystal, but is taken as 40% of the correction, and at least 0.25 eV.", "The compact d levels of Ru converge very slowly with the basis in GW, so where they form a band edge, the gap rests on the DFT code's correction for that basis, and may be off by a few tenths of an eV. Its accuracy isn't established for Ru, where the error may be larger.", "As is usual, this G₀W₀ takes only the self-energy's diagonal, and linearises the quasiparticle equation. The weights Z are from the runs without the basis correction.", "The DFT code gives the quasiparticle levels and their correction for the basis, and our own scripts extrapolate them in k-points and interpolate them onto a denser mesh of k-points."]}, "run_times": {"this_property": ["G₀W₀@r²SCAN quasiparticle energies with their ground state (6 atoms, 54 k-points, 363 bands, 100 eV screening cutoff): 26 s on 4 vCPUs (AMD EPYC).", "G₀W₀@r²SCAN quasiparticle energies with their ground state (6 atoms, 128 k-points, 363 bands, 100 eV screening cutoff): 33 s on 16 vCPUs (AMD EPYC).", "r²SCAN single point with band energies, 2 runs (6 atoms, 160 k-points): 7 s (bands at 3 k-points) and 9 s (bands at 40 k-points) on 4 vCPUs (AMD EPYC).", "G₀W₀@r²SCAN quasiparticle energies without the basis correction, with their ground state (6 atoms, 128 k-points, 363 bands, 100 eV screening cutoff): 3.6 min on 4 vCPUs (Intel Xeon).", "G₀W₀@r²SCAN quasiparticle energies with the basis correction, with their ground state (6 atoms, 128 k-points, 247 bands, 100 eV screening cutoff): 4.0 min on 4 vCPUs (Intel Xeon).", "r²SCAN+SOC single point with band energies (6 atoms, 120 k-points, with a search for the band edges over many further k-points): 9 s on 16 vCPUs (AMD EPYC).", "Together these used 44 vCPU-minutes."]}}